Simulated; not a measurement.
{"formula": "CaIn4Se7", "space_group": "Pmn2_1", "property": "band gap under pressure", "method": {"name": "r²SCAN+rVV10, from cells of slightly less and more volume with the shape and atoms relaxed, at 0 K", "program": "dft", "known_error": "In our tests of r²SCAN on nine mostly stiff crystals without moments, the gap's dE/d ln V was on average 1.0 eV from the measured one and its dE/dP 7 meV per GPa, though a soft crystal's error per GPa can be many times that."}, "notes": ["The remaining notes are on the crystal's structure and ground state.", "The gap in r²SCAN+rVV10 is typically 20 to 30% too narrow, by our tests."], "caution": "Some of these results are doubtful; see the notes after them.", "values": {"gap_slope_with_pressure_meV_per_GPa": -38.1, "gap_slope_with_log_volume_eV": 0.71, "least_direct_gap_slope_with_log_volume_eV": 0.73, "hydrostatic_bulk_modulus_GPa": 18.7}, "structure": {"cell": {"a": 16.503, "b": 6.785, "c": 6.618}, "sites": [["Ca", "2a", 0, 0.0573, 0], ["In", "4b", 0.1207, 0.6361, 0.201], ["In", "4b", 0.2473, 0.843, 0.705], ["Se", "2a", 0, 0.8211, 0.3611], ["Se", "4b", 0.1069, 0.7296, 0.8223], ["Se", "4b", 0.1097, 0.2716, 0.3025], ["Se", "4b", 0.239, 0.2185, 0.8106]], "relaxed_in": "r²SCAN+rVV10", "starting_structure": "a calculated one from the Alexandria database"}, "ground_state": {"method": "r²SCAN+rVV10", "program": "dft", "energy_above_hull_meV_per_atom": 77, "band_gap_eV": 1.71, "magnetic_order": "none"}, "notes_on_the_results": {"notes": ["With 2% less and more volume (steps of 0.02 in ln V), and the shape and atoms relaxed, the pressure changes by +0.39 and −0.36 GPa, which is a bulk modulus of 18.7 GPa. Each 1% of volume changes a by 0.27%, b by 0.31% and c by 0.42%.", "The r²SCAN+rVV10 gap changes by −18 meV when squeezed and by +11 meV when stretched, so dE/d ln V is 0.71 eV and dE/dP is −38.1 meV per GPa. The two sides differ, so that slope is rough.", "The least direct gap changes by −16 meV when squeezed and by +14 meV when stretched, so its dE/d ln V is 0.73 eV and its dE/dP is −39.0 meV per GPa.", "A slope of under 1 eV in the volume is within the method's error, so even its sign is unsure."]}, "run_times": {"this_property": ["r²SCAN+rVV10 relaxation in a fixed cell, 6 runs (24 atoms, 60 k-points): from 40 s (1 step) to 2.1 min (5 steps) on 16 vCPUs (Intel Xeon), summing to 8.5 min.", "r²SCAN+rVV10 single point with band energies, 3 runs (24 atoms, 18 k-points, bands at 33 k-points): 39 to 57 s each on 16 vCPUs (Intel Xeon), summing to 2.3 min.", "Together these used 2.9 vCPU-hours."]}}